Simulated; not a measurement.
{"formula": "Bi3P", "space_group": "R3m", "property": "electric field gradients and quadrupole couplings", "method": {"name": "r²SCAN+rVV10", "program": "dft", "known_error": "In our tests on 74 crystals, 83 quadrupole couplings of various elements lay typically 10% from the measured ones, and within 25% four times in five, though small ones can be far off."}, "notes": ["The gradients are for atoms at rest. Vzz is the tensor's principal value of largest size. A coupling is the size of eQVzz/h, for the isotope's tabulated quadrupole moment Q (Stone, IAEA, INDC(NDS)-0833, 2021, and for Bi arXiv:2503.19488). A site's number counts its element's sites in the structure's order. The gradients are calculated with harder PAW data than usual, which can change the gradients at elements other than Bi by about a tenth.", "Spin–orbit coupling is left out, which can move the gradients at and beside Bi. In our tests it moved some heavy elements' by next to nothing, and Bi's in Bi₂Se₃ by over half."], "caution": "Some of these results are doubtful; see the notes after them.", "values": {"sites": {"Bi1": {"Vzz_1e21_V_per_m2": -14.7, "asymmetry": 0.0, "Vzz_axis": "along c", "isotope": "209Bi", "quadrupole_coupling_size_MHz": 150, "highest_NQR_line_MHz": 25.0}, "Bi2": {"Vzz_1e21_V_per_m2": 2.26, "asymmetry": 0.0, "Vzz_axis": "along c", "isotope": "209Bi", "quadrupole_coupling_size_MHz": 23.1, "highest_NQR_line_MHz": 3.85}, "Bi3": {"Vzz_1e21_V_per_m2": 3.13, "asymmetry": 0.0, "Vzz_axis": "along c", "isotope": "209Bi", "quadrupole_coupling_size_MHz": 31.9, "highest_NQR_line_MHz": 5.32}, "P": {"Vzz_1e21_V_per_m2": -2.99, "asymmetry": 0.0}}}, "structure": {"cell": {"a": 4.281, "c": 22.954}, "sites": [["Bi", "3a", 0, 0, 0], ["Bi", "3a", 0, 0, 0.2225], ["Bi", "3a", 0, 0, 0.4802], ["P", "3a", 0, 0, 0.7225]], "relaxed_in": "r²SCAN+rVV10", "starting_structure": "a guess, made by putting other elements into another crystal's structure, and relaxing or resizing it with learned potentials"}, "ground_state": {"method": "r²SCAN+rVV10", "program": "dft", "energy_above_hull_meV_per_atom": 99, "magnetic_order": "none"}, "notes_on_the_results": {"notes": ["By Löwdin's projections, Bi1's p orbital along the axis of Vzz holds 0.98 electrons, and the two across it 0.89 each on average; Bi2's p orbital along the axis of Vzz holds 1.10 electrons, and the two across it 1.08 each on average; Bi3's p orbital along the axis of Vzz holds 0.98 electrons, and the two across it 0.96 each on average. These counts move charge from anions to cations, so they compare only between sites with like neighbours, and to about 0.03 electron. In our tests an imbalance of under 0.2 electron followed the gradient poorly.", "At P, a coarser mesh of k-points may change the gradient by up to a quarter, or by 0.04 × 10²¹ V/m² where it is small."]}, "run_times": {"this_property": ["r²SCAN+rVV10 single point with electric field gradients, 2 runs (4 atoms, 800 eV cutoff): 17 s (4,000 k-points) and 54 s (8,788 k-points) on 16 vCPUs.", "r²SCAN+rVV10 single point (4 atoms, 2,048 k-points): 46 s on 4 vCPUs (Intel Xeon).", "Together these used 22 vCPU-minutes."]}}